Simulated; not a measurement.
{"formula": "Cr2O3", "space_group": "R-3c", "property": "relaxed structure and ground state", "method": {"name": "RPBE", "program": "dft", "in_general": "The crystal is relaxed with density functional theory in a plane-wave PAW code, using RPBE, a GGA functional, with spin. DFT starts from a learned potential's guess (PET-MAD or PET-OMat) where that lies near the starting structure, and from the starting structure too where the guess goes far. A few collinear magnetic orders are tried wherever a moment survives, and the relaxation keeps the starting symmetry unless such an order lowers it. All this is at 0 K, for perfectly ordered crystals, without zero-point energy, spin–orbit coupling, a Hubbard U or long-range dispersion forces."}, "structure": {"cell": {"a": 4.999, "c": 13.893}, "sites": [["Cr", "12c", 0, 0, 0.1541], ["O", "18e", 0.3093, 0, 0.25]], "relaxed_in": "RPBE", "starting_structure": "a measured one from the Crystallography Open Database", "before_relaxation": {"space_group": "R-3c", "cell": {"a": 4.957, "c": 13.592}, "sites": [["Cr", "12c", 0, 0, 0.1525], ["O", "18e", 0.3057, 0, 0.25]]}}, "values": {"volume_Å3_per_atom": 10.02, "density_g_per_cm3": 5.04, "formation_energy_eV_per_atom": -1.842, "band_gap_eV": 1.64, "least_direct_gap_eV": 1.66, "magnetic_order": "antiferromagnetic", "net_spin_moment_μB_per_formula_unit": 0.0, "largest_atomic_spin_moment_μB": 2.3}, "measured": ["Measured at an unlisted temperature: a = 4.957 Å and c = 13.592 Å (Sawada, Materials Research Bulletin, 1994; COD 9015000). The relaxed volume is 4.0% larger. In the measured cell, the relaxed fractional coordinates put every atom within 0.03 Å of its measured place."], "notes_on_the_results": {"notes": ["Relaxed Cr₂O₃: space group R-3c, 10 atoms in the primitive cell, 10.02 Å³ per atom, 5.04 g/cm³", "Neighbours: Cr has 6 O (3 at 1.99 and 3 at 2.04 Å) [CrO₆ octahedron, angles 82 to 98°]. O has 4 Cr (2 at 1.99 and 2 at 2.04 Å). The shortest Cr–Cr distance is 2.66 Å.", "Formation energy: −1.842 eV per atom, from antiferromagnetic bcc Cr (space group Im-3m) and O₂ molecules.", "Magnetism: antiferromagnetic, with no net moment. Spins are opposed in all of the Cr–Cr pairs at 2.66 Å and in all at 2.91 Å. The spins form alternating (012) layers, 1.4 to 2.3 Å apart. The moments within atomic spheres, whose radii are about 0.4 of each atom's shortest bond and so grow with it, are Cr ±2.30 μB.", "This is the lowest state found from 12 collinear starts. On the structure relaxed from parallel spins, rougher runs with fewer k-points give the states these energies in meV per Cr, by the share of Cr–Cr pairs that are opposed: this order (all at 2.75 Å, all at 2.96 Å and none at 3.72 Å), −69; all at 2.75 Å, 2/3 at 2.96 Å and 1/3 at 3.72 Å, −45; all at 2.75 Å, half at 2.96 Å and half at 3.72 Å, −32; none at 2.75 Å, all at 2.96 Å and all at 3.72 Å, −21; parallel, 0. With each relaxed and with the full k-points, this state lies 94 meV per Cr below parallel spins. The list leaves out further states, from −18.5 up.", "Band gap (RPBE): 1.64 eV, indirect, from a point near k = (0.21, 0.21, 0) to a point near k = (0, 0.37, 0.64). The least direct gap is 1.66 eV, at a point near k = (0, 0.38, 0.76). Here k is in the reciprocal axes of the conventional cell."]}, "run_times": {"this_calculation": ["RPBE single point, 15 runs: from 1 s (10 atoms, 4×4×4 k-mesh, light settings) to 14 s (10 atoms, 432 k-points, spin-polarised) on 4 vCPUs (Intel Xeon), summing to 74 s.", "RPBE relaxation, 2 runs (10 atoms, 108 k-points, spin-polarised, 6 steps): 16 to 23 s each on 4 vCPUs (Intel Xeon).", "RPBE relaxation (20 atoms, 48 k-points, spin-polarised, 6 steps): 15 s on 16 vCPUs (Intel Xeon).", "RPBE single point with band energies, 3 runs (10 atoms, 432 k-points, spin-polarised): from 23 s (bands at 43 k-points) to 1.7 min (bands at 12 k-points) on 4 vCPUs (Intel Xeon), summing to 2.6 min.", "Together these used 22 vCPU-minutes."]}}